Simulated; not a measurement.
{"property": "core-level binding energies and their shifts (XPS)", "surface": "bare Co(0001)", "species": "SF4 (sulfur tetrafluoride), after a reaction on the surface. It is split into F2S (bonded to the surface's Co) and 2 × F (bonded to the surface's Co). Within the adsorbate 2 S–F bonds opened.", "structure_from": "r²SCAN+rVV10 in our DFT code relaxed it, after a search with a learned potential. That search was for the whole adsorbate and met this product on the way, so other products may lie lower, and the barrier to it wasn't calculated. In that functional it lies at -4.22 eV from the clean slab and the free adsorbate.", "series": ["Core levels of the products of the adsorption of fluorinating gases on bare Co(0001), changing the gas", "Core levels of the products of the adsorption of compounds of S on bare Co(0001), changing the ligands", "Core levels of the products of the adsorption of the compounds MF4 on bare Co(0001), changing the central atom M", "Core levels of the products of the adsorption of SF4 on the close-packed faces of bare metals, changing the metal", "Core levels of the products of the adsorption of SF4 on the metals, nitrides and oxides that meet in selective deposition, changing the surface"], "slab": "The slab was cut from the bulk crystal, with 4 atomic layers. The lowest 2 are held at the bulk's places. Here its cell has 64 Co, S and 4 F in all, on 0.84 nm², which makes 1.19 of the added species per nm².", "definition": "A binding energy is the energy that takes one electron out of that atom's core shell, with the other electrons relaxed and the nuclei held, as in the main line of an X-ray photoelectron spectrum (XPS). It counts from the Fermi level. For a shift from a gas, the clean face's work function is added. A shift is this line less the other, so that a positive one is a higher binding energy. Its initial-state part is the change in the depth of the shell's Kohn–Sham level without a hole, and its final-state part is the rest, which is negative where the hole is better screened. Satellites, multiplets and vibrations are left out.", "method": "Plane-wave PAW DFT in VASP 6.6.1, in r²SCAN, RPBE and PBEsol, all on that one structure, with a cutoff of 450 eV, real-space projectors, Gaussian smearing of 0.15 eV, a shifted 3×3 mesh, and the Coulomb kernel cut off across the vacuum. The PAW files are Co, S_GW and F. Each energy is the difference of two self-consistent total energies, with and without the hole (ΔSCF). The hole is spherical and has no spin, and the rest of the core is frozen. The runs are spin-polarised, with a free moment. The electron goes to the Fermi level. Our own classical correction, for a charge and its mirror image with the calculated dipole, takes out the repulsion of the hole's periodic images. Charges are Bader's, from critic2, and count the hole's own. They're only a rough guide to a shift, since a hole makes its atom's basin swell, and the border between two atoms of one element moves easily. So a species' gain of Bader electrons overstates what the hole draws from the slab, most of all where its atom is bonded to the surface. A bond here is a distance within about 0.4 Å of the sum of two covalent radii.", "scale": "The calculation gives only differences, so each functional is made to match one measured line of each element, which no shift depends on: S 2p3/2 at 170.2 eV in H2S gas (as given by Jolly, 1980); F 1s at 694.31 eV in HF gas (as given by Beach, 1985); Co 2p3/2 at 778.06 eV from the Fermi level in CoTe₂ (as given by Shelke et al., 2025).", "known_errors": "Our lab check was on faces of metals, clean and with atoms or small molecules. r²SCAN missed 19 measured shifts of the substrate's own top atoms by 0.07 eV on average, or 20% of their mean size (RPBE by 0.06 eV and PBEsol by 0.06 eV), and by 0.1 at most, and had the right sign in 15 of the 15 of 0.2 eV or more. It missed 34 binding energies by 0.20 eV on average, or 0.05% (RPBE by 0.26 eV and PBEsol by 0.27 eV), and by 0.7 at most. In a change of those from one species or surface to another it missed by 0.29 eV, or 23% of the changes' mean size. That met our own marks. It had no case like this one, with such a species on this sort of substrate, so these values' errors may be larger. The scale of Co is set in a metallic crystal, and carries over to other materials less well. On such scales r²SCAN's binding energies of gases were off from measurements by -0.1 to +0.1 eV for Sn, -1.2 to -0.3 eV for Ti, -1.1 to -0.3 eV for Cr, +0.3 to +0.4 eV for Fe and +0.2 to +0.9 eV for Co (at most 0.3%), and no other element was tested. A distance between such a line and another element's has that error too, and shifts between like compounds should be surer. On the molecules by which we chose the PAW files, r²SCAN's shifts differed on average from those of all-electron PySCF, whose whole core relaxes, by 0.29 eV for S (6%; 6 molecules; 0.05 eV in the final-state part alone), 0.03 eV for F (3%; 8 molecules; 0.01 eV in the final-state part alone) and 0.04 eV for Co (5%; 2 molecules; 0.17 eV in the final-state part alone). In tests on Al, Cu or Ru, a line moved by 0.02 eV on average and 0.07 at most with the holes twice as far apart, at the same coverage (6 holes, in PBEsol); by 0.01 eV on average and 0.02 at most with a finer k-mesh (6 holes, in PBEsol); by 0.04 eV on average and 0.14 at most with a cutoff of 600 eV and exact projectors (6 holes, in r²SCAN). At the top of a tall species the holes' distance moved one by 0.11 eV. No thicker slab of a metal was tested. No shift of a surface species from a free molecule was checked against measurements, and such a one also has the error of the face's vacuum level. The lines are for this coverage, and include the field of the species in the other cells. In three PBEsol tests outside metals, a quarter of the coverage moved a line by 0.14 to 0.37 eV, or 14 to 27% of the species' change to the vacuum level. A line also depends on its structure: bonds 0.02 Å shorter moved one molecule's Hf 4f by 0.22 eV.", "substrate": {"about": "Its own lines are of a hole in a supercell of 36 atoms of the bulk crystal, at the slab's calculated lattice. The scales' crystals have lattices of their own, so even a pure metal's line can differ a little from the one that sets its scale.", "binding_energy_eV": {"Co 2p3/2": {"r²SCAN": 778.42, "RPBE": 778.29, "PBEsol": 778.35}}, "clean_face's_work_function_eV": {"r²SCAN": 5.01, "RPBE": 4.78, "PBEsol": 5.1}, "work_function_with_the_species_in_r²SCAN_eV": 5.6}, "lines": [{"line": "S 2p3/2", "atom": "S1", "which_is": "S in F2S, bonded to 2 F, and to 3 Co of the surface", "atoms_like_it_with_itself": 1, "bond_lengths_ang": {"F": [1.65, 1.65], "surface Co": [2.06, 2.07, 2.68]}, "height_over_the_clean_face's_outermost_heavy_atom_ang": 1.7, "binding_energy_eV": {"r²SCAN": 164.56, "RPBE": 164.58, "PBEsol": 164.64}, "shifts": [{"from": "free SF4's S bonded to 4 F", "eV": {"r²SCAN": -7.83, "RPBE": -7.63, "PBEsol": -7.31}, "initial-state_part_in_r²SCAN_eV": -2.98, "final-state_part_in_r²SCAN_eV": -4.85}], "in_r²SCAN": {"bader_charge_without_and_with_the_hole_e": [0.83, 0.42], "species'_gain_of_bader_electrons_with_the_hole": 1.11, "correction_for_the_hole's_images_already_included_eV": 0.0}}, {"line": "F 1s", "atom": "F2", "which_is": "F, bonded to 3 Co of the surface", "atoms_like_it_with_itself": 2, "bond_lengths_ang": {"surface Co": [2.02, 2.03, 2.03]}, "height_over_the_clean_face's_outermost_heavy_atom_ang": 1.4, "binding_energy_eV": {"r²SCAN": 683.76, "RPBE": 683.75, "PBEsol": 683.84}, "shifts": [{"from": "free SF4's F bonded to S (the mean of 4 such atoms, at 693.94 eV in r²SCAN, which lie from 692.80 to 695.08)", "eV": {"r²SCAN": -5.16, "RPBE": -5.18, "PBEsol": -4.94}, "initial-state_part_in_r²SCAN_eV": -1.38, "final-state_part_in_r²SCAN_eV": -3.78}], "in_r²SCAN": {"bader_charge_without_and_with_the_hole_e": [-0.69, -0.06], "species'_gain_of_bader_electrons_with_the_hole": 0.4, "correction_for_the_hole's_images_already_included_eV": -0.01}}, {"line": "F 1s", "atom": "F3", "which_is": "F in F2S, bonded to S", "atoms_like_it_with_itself": 2, "bond_lengths_ang": {"S": [1.65]}, "height_over_the_clean_face's_outermost_heavy_atom_ang": 2.9, "binding_energy_eV": {"r²SCAN": 684.4, "RPBE": 684.37, "PBEsol": 684.43}, "shifts": [{"from": "free SF4's F bonded to S (the mean of 4 such atoms, at 693.94 eV in r²SCAN, which lie from 692.80 to 695.08)", "eV": {"r²SCAN": -4.52, "RPBE": -4.55, "PBEsol": -4.35}, "initial-state_part_in_r²SCAN_eV": -0.73, "final-state_part_in_r²SCAN_eV": -3.79}], "in_r²SCAN": {"bader_charge_without_and_with_the_hole_e": [-0.64, 0.0], "species'_gain_of_bader_electrons_with_the_hole": 0.81, "correction_for_the_hole's_images_already_included_eV": -0.04}}, {"line": "Co 2p3/2", "atom": "Co4", "which_is": "surface Co bonded to 9 Co, and to F of the species", "atoms_like_it_with_itself": 6, "bond_lengths_ang": {"Co": "2.41 to 2.55", "species F": [2.03]}, "height_over_the_clean_face's_outermost_heavy_atom_ang": 0.0, "doubt": "The atom has a moment, so its measured line is split by the hole's spin, and this is only about the mean of those parts.", "binding_energy_eV": {"r²SCAN": 778.36, "RPBE": 778.14, "PBEsol": 778.19}, "shifts": [{"from": "the substrate's own line", "eV": {"r²SCAN": -0.05, "RPBE": -0.15, "PBEsol": -0.17}, "initial-state_part_in_r²SCAN_eV": -0.11, "final-state_part_in_r²SCAN_eV": 0.06}], "in_r²SCAN": {"bader_charge_without_and_with_the_hole_e": [0.2, 0.06], "moment_without_and_with_the_hole_muB": [1.95, 0.6], "correction_for_the_hole's_images_already_included_eV": 0.0}}, {"line": "Co 2p3/2", "atom": "Co5", "which_is": "surface Co bonded to 9 Co, and to S of the species", "atoms_like_it_with_itself": 3, "bond_lengths_ang": {"Co": "2.37 to 2.58", "species S": [2.07]}, "height_over_the_clean_face's_outermost_heavy_atom_ang": 0.1, "doubt": "The atom has a moment, so its measured line is split by the hole's spin, and this is only about the mean of those parts.", "binding_energy_eV": {"r²SCAN": 778.47, "RPBE": 778.35, "PBEsol": 778.39}, "shifts": [{"from": "the substrate's own line", "eV": {"r²SCAN": 0.05, "RPBE": 0.06, "PBEsol": 0.04}, "initial-state_part_in_r²SCAN_eV": -0.13, "final-state_part_in_r²SCAN_eV": 0.18}], "in_r²SCAN": {"bader_charge_without_and_with_the_hole_e": [0.02, -0.06], "moment_without_and_with_the_hole_muB": [1.48, 0.36], "range_of_the_like_atoms'_initial-state_shifts_from_this_one_eV": [-0.03, 0.04], "correction_for_the_hole's_images_already_included_eV": 0.0}}], "agreement_of_the_functionals": {"shifts_whose_sign_they_agree_on": 3, "shifts_whose_sign_they_disagree_on": 0, "other_shifts_within_0.1_eV_of_zero_in_one_or_more": 2, "their_mean_span": "0.22 eV, or 6% of the shifts' mean size"}, "clean_face's_top_atoms'_binding_energies_in_r²SCAN_eV": ["Co bonded to 9 Co, 0.0 Å deep: 778.28", "Co bonded to 12 Co, 1.9 Å deep: 778.47"], "structure": {"about": "In Å, with z along the outward normal. The atoms with lines are numbered, and the rest of the species and the slab's nearest atoms follow.", "cell_ang": [[9.853, 0.0, 0.0], [-4.927, 8.533, 0.0], [0.0, 0.0, 19.0]], "atoms": ["S1 0.00 0.00 0.00", "F2 3.68 2.90 -0.24", "F3 0.01 1.16 1.17", "Co4 4.96 2.16 -1.64", "Co5 -1.33 0.04 -1.59", "F 3.70 -1.39 -0.23", "F 0.00 -1.16 1.17", "Co 4.96 -2.11 -1.63", "Co 3.68 4.37 -1.63", "Co 3.70 0.06 -1.65", "Co 2.41 2.16 -1.65", "Co 2.42 -2.12 -1.62", "Co 1.25 0.07 -1.64", "Co -3.70 0.06 -1.73", "Co 4.89 0.77 -3.61", "Co 7.37 2.18 -1.72", "Co 6.13 2.90 -3.62", "Co -2.49 -2.09 -1.72", "Co 3.68 2.90 -3.59", "Co -2.48 0.76 -3.63", "Co -1.25 -1.36 -3.62", "Co 6.17 4.33 -1.72", "Co -0.03 0.75 -3.58", "Co -0.02 -2.08 -1.69", "Co -0.02 2.21 -1.69", "Co 6.12 -4.21 -1.73", "Co -1.25 4.27 -1.72", "Co 3.67 -1.37 -3.59", "Co -3.73 -1.37 -3.62", "Co 2.45 0.76 -3.60", "Co 4.90 5.03 -3.61"]}, "run_times": ["the ground state of a slab in VASP, in PBEsol and then RPBE and then r²SCAN (69 atoms): 4,459 s on 16 vCPUs (AMD EPYC).", "a core hole of a slab in VASP, in PBEsol and then RPBE and then r²SCAN, 5 runs (69 atoms): 3,187 to 5,076 s each on 16 vCPUs (AMD EPYC, Intel Xeon)."]}